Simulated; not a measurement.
{"property": "migration barrier, by several methods", "host": "ZnSe", "host_structure": "zinc-blende", "defect": "interstitial Ni", "charge": 0, "unpaired_electrons": 0, "definition": "The highest point of the lowest path that was found on which the guest can travel without end in at least one direction, counted from the defect's lowest form (a form is a relaxed local minimum), at a fixed charge and spin. As for diffusion in equilibrium, the path needn't pass through that form, though a guest that starts there has to get out of it first. The guest may take a host atom's site while that atom stays beside it (within 3.3 Å for the lowest form, unless the path has a lower one, and about 4.7 Å on the way, or 0.3 Å more in the larger cell). It leaves out the energy to form the defect, and any trapping at others. That path is r²SCAN's, for travel in all three dimensions. A rough first look in r²SCAN tried the charges +2, +1 and 0. This one was taken as the lowest of those over part of the gap. It needn't be the stable one at a given Fermi level.", "in_every_method": "The structures are r²SCAN's, in fixed supercells on the host's r²SCAN lattice, and the other methods' values are at those. A method shares the doubts of those that it builds on. There is no zero-point, thermal or spin–orbit term, and the two functionals have no added dispersion term. The values are for supercells with no spin polarisation, and a state with opposite moments on two parts of the defect can be lower.", "check_against_measurements": "Only the two functionals were set against measurements of anything like this defect. The search can miss a lower form or path, which no later method would mend, and a measured barrier can include trapping or be along a harder direction.", "methods": [{"method": "r²SCAN", "program": "dft", "how": "Plane-wave PAW DFT, on the host's r²SCAN lattice, with the supercell fixed and all atoms free. Forms were relaxed from many starts and joined by climbing-image elastic bands, in r²SCAN at 420 eV, in 64 sites with 2×2×2 k-points. The search then went on from its low forms and hops in 128 sites with one mean-value k-point. In all it took 49 relaxations and 18 bands in r²SCAN. r²SCAN's barrier is from single points on the deciding structures, at 520 eV with 2×2×2 k-points. Those runs were made earlier, and aren't among the times below.", "known_error": "It missed 10 loosely measured barriers of interstitials, most in nitrides, by 0.43 eV on average (at worst 1.15 too low).", "barrier_eV": 0.49}, {"method": "HSE06", "program": "dft", "how": "r²SCAN's value, plus the change from r²SCAN to HSE06 in self-consistent single points, in 64 sites at 520 eV with 2×2×2 k-points.", "known_error": "With its own structures it did about as well as r²SCAN on those.", "barrier_eV": 0.51}, {"method": "RPA+ on r²SCAN's orbitals", "program": "dft", "how": "r²SCAN's value, plus the change from r²SCAN to exact exchange with random-phase correlation and a local short-range correction, evaluated once on r²SCAN's orbitals. That is for the whole cell of 64 sites at 500 eV, without the cores' correlation, at the one k-point (½, ½, 0).", "known_error": "It wasn't checked on this sort of defect, and was no nearer than r²SCAN to other guests' measured barriers. Another k-point moved its change by up to 0.24 eV in a test with a small gap, and by 0.03 or less in four others.", "barrier_eV": 0.54, "each_run_with_its_scf": ["32.9 minutes on 32 vCPUs, with 26 GiB", "36.6 minutes on 32 vCPUs, with 26 GiB"]}, {"method": "RPA+ on HSE06's orbitals", "program": "dft", "how": "HSE06's value, plus the change from HSE06 to exact exchange with random-phase correlation and a local short-range correction, evaluated once on HSE06's orbitals. That is for the whole cell of 64 sites at 500 eV, without the cores' correlation, at the one k-point (½, ½, 0).", "known_error": "It wasn't checked on this sort of defect, and was no nearer than r²SCAN to other guests' measured barriers. Other k-points moved its change by up to 0.05 eV in five hops in Si and Ge.", "barrier_eV": 0.53, "each_run_with_its_scf": ["39.9 minutes on 32 vCPUs, with 33 GiB", "34.6 minutes on 32 vCPUs, with 33 GiB"]}, {"method": "CCSD(T) embedded in RPA+", "program": "dft", "how": "The value in RPA+ on HSE06's orbitals, plus the change when coupled cluster with singles, doubles and perturbative triples replaces it for a region around the defect, in the same cell and at the same k-point. It keeps about 8 to 11 virtual natural orbitals for each occupied one, with an MP2 correction for more. The rest of the crystal stays in RPA+.", "known_error": "It wasn't checked on this sort of defect, and was no nearer than r²SCAN to other guests' measured barriers. A larger region or more virtual orbitals moved it by up to 0.03 eV in five simple closed-shell hops.", "why_null": "It wasn't run, since a region of whole shells, with all the nearest neighbours of the atoms that change, would have over about 48 occupied orbitals, the limit that was set for these machines' memory.", "barrier_eV": null}], "structures": {"about": "r²SCAN's places in the smaller cell, in Å, of the atoms near the change, at the minimum and then at the saddle, where like atoms are paired by nearness. The saddle needn't lie beside the minimum, so the arrows needn't show a single hop, and an atom's periodic image may be nearer to the guest than the place that is shown.", "unit_cell_ang": [[5.666, 0.0, 0.0], [0.0, 5.666, 0.0], [0.0, 0.0, 5.666]], "supercell_ang": [[0.0, -11.332, 0.0], [-11.332, 0.0, 0.0], [0.0, 0.0, -11.332]], "atoms": ["Ni 0.00 0.00 0.00 → -0.44 -0.44 1.23", "Zn 0.54 0.53 2.32 → 0.83 0.83 2.57", "Se -0.86 2.04 0.86 → -0.83 1.94 0.90", "Se 2.04 -0.88 0.85 → 1.95 -0.84 0.90", "Se -0.86 -0.87 -2.04 → -0.88 -0.89 -2.02", "Zn -2.32 0.53 -0.54 → -2.24 0.48 -0.51", "Zn 0.54 -2.34 -0.54 → 0.49 -2.25 -0.51", "Se -0.88 -0.89 3.72 → -0.82 -0.83 3.67", "Zn -2.27 -2.28 2.27 → -2.24 -2.25 2.21"]}, "run_times": ["r²SCAN single point, in the DFT code, 2 runs (65 atoms): 34 to 44 s each on 16 vCPUs (AMD EPYC).", "HSE06 single point, in the DFT code, 2 runs (65 atoms): 180 to 199 s each on 16 vCPUs (AMD EPYC).", "RPA+ single point on r²SCAN's orbitals, in the DFT code, 2 runs (65 atoms): 1,973 to 2,201 s each on 32 vCPUs (AMD EPYC).", "RPA+ single point on HSE06's orbitals, in the DFT code, 2 runs (65 atoms): 2,079 to 2,394 s each on 32 vCPUs (AMD EPYC)."]}